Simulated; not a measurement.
{"formula": "BaLa2CrN4", "space_group": "Cmcm", "property": "relaxed structure and formation energy", "method": {"name": "r²SCAN", "program": "dft", "known_error": "On magnetic metals in our tests, it missed measured formation enthalpies by 0.08 eV per atom and volumes by 2% on average. Its competing phases and elements may have used any of our builds. Put on one zero, their energies agreed within 0.13 meV per atom in nine of ten, but about one magnetic run in fifty ended in another state."}, "notes": ["A learned potential took the relaxation's first steps, and DFT finished it. No distortion of lower symmetry was looked for, except any that an order of spins or orbitals brings, so the crystal may be unstable against one.", "The hull is built from a list of measured and predicted phases of these elements, in the same method. Most of those were relaxed by a learned potential and then loosely by DFT, which in a few left the potential's cell as it was.", "In our tests the cohesive energies of 22 transition metals missed by 0.4 eV per atom on average, and a compound carries its elements' errors in proportion.", "A label such as N1 counts that element's sites, in the structure's order.", "Our list of phases has no other structure of this formula, so none was compared.", "r²SCAN can give a metal moments that are too large, or that the real one lacks, and can choose the wrong order."], "caution": "Some of these results are doubtful; see the notes after them.", "structure": {"cell": {"a": 3.608, "b": 12.629, "c": 12.374}, "sites": [["Ba", "4c", 0, 0.093, 0.25], ["La", "8f", 0, 0.3687, 0.0414], ["Cr", "4c", 0, 0.8216, 0.25], ["N", "4a", 0, 0, 0], ["N", "4c", 0, 0.3916, 0.25], ["N", "8f", 0, 0.2585, 0.6311]], "relaxed_in": "r²SCAN", "before_relaxation": {"source": "a calculated one from the Alexandria database", "space_group": "Cmcm", "cell": {"a": 3.614, "b": 12.718, "c": 12.408}, "sites": [["Ba", "4c", 0, 0.0872, 0.25], ["La", "8f", 0, 0.3693, 0.0425], ["Cr", "4c", 0, 0.817, 0.25], ["N", "4a", 0, 0, 0], ["N", "4c", 0, 0.3877, 0.25], ["N", "8f", 0, 0.2588, 0.6297]]}}, "values": {"formation_energy_eV_per_atom": -1.175, "energy_above_hull_meV_per_atom": 90, "cohesive_energy_eV_per_atom": 5.24, "band_gap_eV": 0.0, "states_at_fermi_level_per_eV_per_atom": 0.17, "unenhanced_sommerfeld_coefficient_mJ_per_K2_per_mol_of_atoms": 0.4, "density_g_per_cm3": 6.16, "volume_Å3_per_atom": 17.62, "magnetic_order": "antiferromagnetic", "kind_of_order_is_decided_in_this_method": true, "net_moment_μB_per_formula_unit": 0.0, "dimensions_of_bonding": 3, "is_polar": false, "nearest_neighbours_Å": {"Cr–N": 1.79, "La–N": 2.5, "Ba–N": 2.99}, "neighbours": {"Ba": "8 N (4 at 2.99, 2 at 3.12 and 2 at 3.31 Å) [1 more N at 3.77 Å]", "La": "6 N at 2.50 to 2.66 Å, 2 Cr at 3.20 Å and 5 La (1 at 3.47, 2 at 3.61 and 2 at 3.65 Å) [LaN₆ octahedron, angles 70 to 101°]", "Cr": "4 N (2 at 1.79 and 2 at 2.01 Å, the nearest two 111° apart) and 4 La at 3.20 Å", "N1": "4 La at 2.50 Å and 2 Ba at 3.31 Å", "N2": "2 Cr at 2.01 Å (128° apart), 2 La at 2.60 Å and 2 Ba at 3.12 Å", "N3": "1 Cr at 1.79 Å, 3 La (1 at 2.55 and 2 at 2.66 Å) and 2 Ba at 2.99 Å"}, "shortest_distances_of_other_pairs_Å": {"Ba–Cr": 3.4, "Ba–Ba": 3.61, "Cr–Cr": 3.61}, "lowest_mixture_of_other_formulas": [{"formula": "LaN", "space_group": "I4mm", "share_of_atoms": 0.5, "formation_energy_eV_per_atom": -1.531, "structure_is_from": "our own calculations"}, {"formula": "Ba2CrN3", "space_group": "P-1", "share_of_atoms": 0.375, "formation_energy_eV_per_atom": -1.045, "structure_is_by_analogy": true}, {"formula": "CrN", "space_group": "Fm-3m", "share_of_atoms": 0.125, "formation_energy_eV_per_atom": -0.862, "structure_is_from": "the Materials Project"}], "energy_above_that_mixture_meV_per_atom": 90}, "notes_on_the_results": {"notes": ["The states at the Fermi level are averaged over about 0.1 eV. Its bands overlap so little that this average may be what gives it most of them, so they and the Sommerfeld coefficient are only rough.", "Through its 8 N, Ba shares faces with 2 Ba, edges with 10 La and 3 Cr, and corners with 2 Ba, 4 La and 2 Cr. Through its 6 N, La shares edges with 5 Ba, 5 La and 2 Cr, and corners with 2 Ba, 3 La (La–N–La 167 to 180°) and 1 Cr. Through its 4 N, Cr shares edges with 3 Ba and 4 La, and corners with 2 Ba, 2 La and 2 Cr (Cr–N–Cr 128°).", "The formation energy is relative to bcc Ba, double hcp La, antiferromagnetic bcc Cr and N₂ molecules.", "The LaN in the mixture lies 12 meV per atom below a measured form, which is in space group Fm-3m (COD 1537959).", "It has no gap, as the valence and conduction bands overlap, by at least 0.19 eV.", "Its bands, in r²SCAN, touch or overlap only slightly, and that functional can close a real gap."]}, "run_times": {"relaxation_and_ground_state": ["The learned potential PET-OMat, first guess at the structure, which DFT may not use (16 atoms): 15 s on 4 vCPUs (AMD EPYC).", "r²SCAN single point, 2 runs (16 atoms): 22 s (192 k-points, light settings) and 27 s (48 k-points, spin-polarised) on 4 vCPUs (AMD EPYC).", "r²SCAN single point, 17 runs (spin-polarised): from 18 s (16 atoms, 192 k-points, light settings) to 2.3 min (64 atoms, 80 k-points, light settings) on 16 vCPUs (AMD EPYC), summing to 9.8 min.", "r²SCAN relaxation, 3 runs: from 23 s (16 atoms, 180 k-points, 8 steps) to 56 s (32 atoms, 90 k-points, spin-polarised, 6 steps) on 16 vCPUs (AMD EPYC), summing to 1.9 min.", "r²SCAN single point with band energies (32 atoms, 162 k-points, bands at 87 k-points, spin-polarised): 88 s on 16 vCPUs (AMD EPYC).", "r²SCAN single point with band energies, 2 runs (32 atoms, 162 k-points, spin-polarised): 35 s (bands at 22 k-points) and 44 s (bands at 7 k-points) on 16 vCPUs (AMD EPYC).", "Together these used 3.9 vCPU-hours."]}}